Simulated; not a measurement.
{"material": "amorphous SiO₂/largely crystalline HfO₂ with an oxide layer of 50% Al and 50% La", "family": "dipole layers between amorphous silica and largely crystalline hafnia", "design": {"dopant": "Al", "codopant": "La", "share": 50}, "added_cations_1e14_per_cm2": {"Al": 3.63, "La": 3.63}, "method": "Learned potentials made this structure. NEP89 quenched the two films, and PET-MAD relaxed them, and then, with every mass set to 25 u, melted the middle of the stack at 5000 K, held it at 3200 K for 4.5 ps, cooled it to 1400 K in 9 ps and then to 100 K, and relaxed it. r²SCAN at 500 eV (PAW, Γ point, dipole correction) then relaxed it for up to 12 steps, towards 0.12 eV/Å. Atoms tagged 0 stayed where the potentials put them, and those tagged 2 moved as one body. The undoped stacks' and crystalline oxides' values were calculated beforehand in the DFT code, with the same PAW files. A threshold shift is the vacuum step of a blank, which is the same stack with a layer of HfO₂, less this stack's.", "check_against_measurements": "This method missed its check: for six elements, differences between mean shifts were 0.32 V off, where 0.25 was allowed and predicting no change gives 0.44. That supports a large change's direction, and not its size. The other quantities are unchecked. Measured with Al alone, in other stacks: +40 mV for each 10¹⁴/cm² (Suarez-Segovia et al., IEEE Electron Device Letters), and +0.12 V for 0.56 nm of its oxide (Zheng et al., IEEE Transactions on Electron Devices, 2022).", "limits": "There is no silicon channel, gate metal or fixed charge, and the layer was put at the interface by hand. The potentials have no explicit long-range electrostatics. PET-MAD's energies favour large dipoles more than r²SCAN's do, so it probably exaggerates differences between layers. The slab's free faces can set its gap. The melt's height is fixed by an assumed volume for each oxide, which the added thickness mostly repeats.", "note": "This is one small glass. Its step scatters from glass to glass by 0.6 to 1.2 V, depending on the layer, so only the mean of many is a prediction. A state's shares are as the DFT code divides it among the atoms, and another division would give other shares.", "zero_of_the_shifts": "The blank only adds HfO₂ to HfO₂, which should shift nothing, yet its vacuum step lies 0.26 ± 0.05 V from that of the stack with no layer, for an unknown cause. So the zero of these shifts is unsure by about that much, and those from the blank were mostly more negative than the measured ones.", "threshold_shift_of_all_cells_V": {"mean": -0.405, "standard_error": 0.08, "cells": 128, "mean_from_the_stack_with_no_layer": -0.14}, "r2SCAN": {"vacuum_step_hafnia_less_silica_eV": -1.396, "slab_gap_eV": 4.5, "highest_filled_state_shares": {"O": 0.94, "Si": 0.0, "Hf": 0.03, "La": 0.02, "Al": 0.01}, "lowest_empty_state_shares": {"O": 0.4, "Si": 0.0, "Hf": 0.6, "La": 0.0, "Al": 0.0}, "threshold_shift_V": -0.153, "largest_force_left_eV_per_angstrom": 0.096, "dopants": {"Al": {"effective_coordination_number": 4.63, "oxygen_bond_angstrom": 1.838, "share_of_its_oxygens_on_Si": 0.24, "share_of_its_oxygens_on_Hf": 0.76}, "La": {"effective_coordination_number": 5.59, "oxygen_bond_angstrom": 2.425, "share_of_its_oxygens_on_Si": 0.39, "share_of_its_oxygens_on_Hf": 0.56}}, "Si_O_Si_bridges": 42, "oxygens_on_one_Si": 12, "O_O_bonds": 0}, "structure_from_the_learned_potentials": {"cell_angstrom": [10.5, 10.5, 29.0], "elements": "O O Si O O O O O O O Si O O O Si Si O O Si Si O O Si Si O O Si O Si Si O Si Si Si Si Si O Si Si O Si O Si O O O O O Si O O O O O O Si O O O O O O O Si O O Si O O O O O Hf O O Hf O O O O O Hf Hf Hf O Hf O O O O Hf O O O Hf O O Hf Hf O O O O O O O Hf O O O Hf Hf Hf O O O O O O O O Hf O O O Hf Hf Hf O Hf O Hf O O Hf O O O O Hf Hf Hf O O O La O Al O Al O La O O O Al O O La O La Al O O", "tags": "01011101001011010000100101111100011100000000010100001111011111011111100021121221221111222221221111221121121221112112212122112112122221121122122111111111111111111111", "positions_angstrom": [[8.918, 8.432, 8.426], [1.674, 7.88, 19.525], [9.775, 1.052, 7.192], [7.75, 10.06, 10.219], [9.686, 8.519, 11.151], [4.797, 9.39, 12.437], [4.837, 8.443, 8.024], [10.31, 7.168, 13.452], [6.283, 1.078, 8.64], [0.777, 1.049, 6.605], [6.322, 6.376, 10.988], [5.702, 6.305, 5.596], [0.596, 0.413, 11.186], [5.029, 6.792, 10.056], [7.134, 6.383, 6.468], [1.595, 0.147, 12.423], [3.78, 4.45, 5.341], [2.109, 9.531, 5.48], [1.842, 8.138, 6.322], [5.511, 2.351, 7.994], [9.705, 9.733, 13.654], [2.535, 3.349, 7.294], [4.111, 5.93, 5.991], [7.896, 3.892, 10.429], [6.579, 3.515, 7.771], [1.455, 9.002, 12.569], [0.43, 1.496, 9.995], [2.748, 6.321, 11.438], [10.293, 8.594, 12.661], [8.484, 8.599, 10.028], [4.159, 5.885, 7.615], [8.142, 3.76, 7.494], [2.794, 3.078, 8.864], [3.859, 3.636, 13.626], [2.306, 4.81, 11.303], [10.14, 3.687, 12.106], [8.94, 2.442, 6.893], [2.239, 0.499, 6.178], [9.228, 8.556, 6.835], [8.087, 7.658, 6.066], [5.133, 6.892, 8.458], [8.111, 5.044, 6.468], [3.501, 2.99, 6.03], [4.367, 2.756, 9.063], [4.866, 2.257, 6.52], [10.359, 2.753, 10.79], [2.849, 6.98, 5.672], [6.592, 4.837, 10.516], [3.508, 9.333, 8.353], [3.264, 0.193, 7.459], [6.653, 6.576, 8.01], [2.259, 8.384, 7.89], [7.502, 7.407, 10.524], [0.875, 4.721, 12.043], [3.298, 3.79, 12.14], [4.273, 10.4, 11.27], [0.204, 7.961, 6.378], [2.339, 4.334, 9.761], [7.58, 2.296, 10.581], [5.924, 6.472, 12.543], [3.05, 0.694, 11.98], [1.364, 0.783, 13.91], [8.663, 4.085, 9.004], [6.87, 0.914, 10.139], [3.646, 9.698, 9.938], [8.752, 4.435, 11.696], [5.983, 2.166, 15.043], [1.873, 1.827, 9.348], [10.0, 3.034, 13.543], [9.102, 10.183, 6.583], [2.8, 1.732, 5.247], [9.939, 0.973, 8.812], [10.268, 7.954, 23.326], [1.563, 10.488, 20.106], [6.932, 7.277, 18.764], [6.767, 2.706, 23.328], [8.395, 10.062, 19.772], [1.52, 3.999, 23.7], [3.268, 1.23, 21.939], [4.986, 10.368, 20.109], [10.266, 9.205, 21.742], [3.268, 2.704, 23.326], [2.85, 5.094, 15.973], [0.004, 8.919, 19.586], [9.123, 1.17, 16.367], [8.474, 6.051, 18.131], [8.518, 1.56, 23.753], [3.268, 6.481, 21.941], [6.769, 6.48, 21.94], [8.516, 9.249, 23.7], [8.518, 5.368, 22.228], [5.949, 9.944, 17.742], [10.269, 6.483, 21.937], [1.517, 1.558, 23.751], [10.466, 10.487, 15.432], [4.924, 1.995, 16.32], [2.948, 2.141, 18.606], [10.24, 3.811, 19.645], [3.268, 7.954, 23.328], [5.017, 1.558, 23.752], [0.023, 10.245, 18.105], [8.638, 2.505, 19.984], [10.267, 1.232, 21.94], [7.031, 3.402, 15.254], [4.997, 6.377, 16.7], [5.018, 6.808, 23.752], [3.17, 9.096, 19.728], [6.767, 9.204, 21.744], [10.267, 3.955, 21.746], [1.532, 1.033, 16.386], [6.502, 9.109, 19.425], [8.914, 1.119, 18.46], [6.769, 7.953, 23.327], [9.673, 7.49, 18.576], [3.176, 10.237, 18.042], [5.014, 3.999, 23.701], [8.514, 4.0, 23.702], [6.709, 4.852, 18.08], [6.768, 1.231, 21.94], [3.229, 4.868, 17.852], [8.52, 6.808, 23.753], [5.018, 0.118, 22.227], [1.514, 4.695, 20.088], [5.07, 2.665, 19.728], [3.267, 3.954, 21.742], [3.346, 3.884, 19.566], [6.876, 3.534, 19.601], [1.516, 0.119, 22.225], [4.157, 5.12, 14.294], [5.017, 5.369, 22.228], [5.017, 9.248, 23.701], [8.516, 0.12, 22.227], [6.767, 3.953, 21.744], [2.421, 6.992, 15.38], [4.919, 1.234, 18.229], [1.516, 9.249, 23.698], [9.621, 4.407, 17.843], [0.354, 8.678, 15.993], [3.268, 9.203, 21.743], [10.268, 2.704, 23.328], [0.152, 6.854, 15.356], [1.517, 5.369, 22.228], [1.516, 6.808, 23.752], [4.981, 5.234, 20.011], [8.743, 6.227, 15.984], [4.033, 8.548, 16.568], [5.11, 2.658, 13.704], [5.421, 6.206, 18.503], [2.814, 3.086, 14.792], [1.609, 0.921, 18.279], [0.258, 2.122, 18.686], [3.57, 7.413, 13.06], [4.581, 7.848, 19.011], [6.473, 0.696, 14.552], [0.873, 4.981, 15.748], [5.344, 9.947, 14.104], [3.785, 10.395, 14.876], [6.967, 1.874, 18.279], [6.449, 6.032, 14.902], [5.508, 8.295, 14.751], [9.376, 3.443, 15.649], [2.712, 1.288, 15.107], [8.548, 5.126, 20.078], [5.539, 0.837, 11.048]]}, "structure_after_r2SCAN": {"cell_angstrom": [10.5, 10.5, 29.0], "elements": "O O Si O O O O O O O Si O O O Si Si O O Si Si O O Si Si O O Si O Si Si O Si Si Si Si Si O Si Si O Si O Si O O O O O Si O O O O O O Si O O O O O O O Si O O Si O O O O O Hf O O Hf O O O O O Hf Hf Hf O Hf O O O O Hf O O O Hf O O Hf Hf O O O O O O O Hf O O O Hf Hf Hf O O O O O O O O Hf O O O Hf Hf Hf O Hf O Hf O O Hf O O O O Hf Hf Hf O O O La O Al O Al O La O O O Al O O La O La Al O O", "tags": "01011101001011010000100101111100011100000000010100001111011111011111100021121221221111222221221111221121121221112112212122112112122221121122122111111111111111111111", "positions_angstrom": [[8.918, 8.432, 8.426], [1.563, 7.669, 19.274], [9.775, 1.052, 7.192], [7.711, 10.026, 10.215], [9.702, 8.5, 11.073], [4.84, 9.328, 12.356], [4.837, 8.443, 8.024], [10.267, 7.012, 13.282], [6.283, 1.078, 8.64], [0.777, 1.049, 6.605], [6.351, 6.335, 10.942], [5.702, 6.305, 5.596], [0.579, 0.404, 11.16], [5.039, 6.776, 10.055], [7.134, 6.383, 6.468], [1.57, 0.044, 12.369], [3.78, 4.45, 5.341], [2.109, 9.531, 5.48], [1.842, 8.138, 6.322], [5.511, 2.351, 7.994], [9.678, 9.556, 13.625], [2.535, 3.349, 7.294], [4.111, 5.93, 5.991], [7.903, 3.856, 10.421], [6.579, 3.515, 7.771], [1.44, 8.9, 12.462], [0.462, 1.479, 9.963], [2.711, 6.271, 11.323], [10.291, 8.479, 12.584], [8.472, 8.584, 10.007], [4.159, 5.885, 7.615], [8.142, 3.76, 7.494], [2.794, 3.078, 8.864], [3.842, 3.468, 13.423], [2.266, 4.764, 11.22], [10.163, 3.623, 12.033], [8.94, 2.442, 6.893], [2.239, 0.499, 6.178], [9.228, 8.556, 6.835], [8.087, 7.658, 6.066], [5.133, 6.892, 8.458], [8.111, 5.044, 6.468], [3.501, 2.99, 6.03], [4.367, 2.756, 9.063], [4.866, 2.257, 6.52], [10.391, 2.779, 10.672], [2.849, 6.98, 5.672], [6.594, 4.793, 10.487], [3.508, 9.333, 8.353], [3.264, 0.193, 7.459], [6.653, 6.576, 8.01], [2.259, 8.384, 7.89], [7.522, 7.367, 10.498], [0.881, 4.675, 12.04], [3.275, 3.678, 11.943], [4.272, 10.378, 11.254], [0.204, 7.961, 6.378], [2.242, 4.342, 9.669], [7.597, 2.262, 10.582], [5.969, 6.411, 12.496], [3.034, 0.62, 11.991], [1.316, 0.609, 13.869], [8.663, 4.085, 9.004], [6.856, 0.897, 10.141], [3.625, 9.68, 9.933], [8.76, 4.384, 11.694], [5.939, 2.041, 14.872], [1.919, 1.789, 9.341], [10.051, 2.847, 13.4], [9.102, 10.183, 6.583], [2.8, 1.732, 5.247], [9.939, 0.973, 8.812], [10.175, 7.698, 23.088], [1.47, 10.262, 19.861], [6.819, 7.071, 18.447], [6.674, 2.45, 23.091], [8.317, 9.849, 19.559], [1.428, 3.744, 23.462], [3.175, 0.975, 21.701], [4.898, 10.128, 19.879], [10.173, 8.95, 21.505], [3.175, 2.449, 23.089], [2.853, 4.906, 15.753], [-0.095, 8.715, 19.337], [9.06, 1.009, 16.198], [8.39, 5.836, 17.905], [8.425, 1.305, 23.515], [3.175, 6.226, 21.703], [6.676, 6.225, 21.702], [8.423, 8.994, 23.463], [8.425, 5.113, 21.99], [5.887, 9.741, 17.526], [10.176, 6.228, 21.699], [1.424, 1.303, 23.513], [10.464, 10.28, 15.405], [4.849, 1.878, 16.13], [2.874, 1.915, 18.44], [10.157, 3.591, 19.425], [3.175, 7.699, 23.09], [4.924, 1.303, 23.514], [-0.066, 10.031, 17.829], [8.534, 2.313, 19.761], [10.174, 0.976, 21.702], [6.975, 3.285, 15.061], [4.828, 6.122, 16.477], [4.925, 6.553, 23.515], [3.08, 8.857, 19.496], [6.674, 8.949, 21.506], [10.174, 3.7, 21.508], [1.499, 0.916, 16.269], [6.421, 8.88, 19.18], [8.809, 0.924, 18.259], [6.676, 7.698, 23.09], [9.528, 7.317, 18.352], [3.099, 10.025, 17.835], [4.92, 3.744, 23.463], [8.421, 3.745, 23.465], [6.622, 4.652, 17.82], [6.675, 0.976, 21.703], [3.141, 4.633, 17.644], [8.427, 6.553, 23.515], [4.925, -0.137, 21.99], [1.427, 4.474, 19.869], [4.994, 2.447, 19.512], [3.174, 3.699, 21.505], [3.263, 3.668, 19.345], [6.779, 3.336, 19.359], [1.423, -0.136, 21.987], [4.174, 4.938, 14.082], [4.924, 5.114, 21.99], [4.924, 8.993, 23.463], [8.423, -0.136, 21.99], [6.674, 3.698, 21.507], [2.41, 6.786, 15.092], [4.839, 1.028, 18.02], [1.423, 8.994, 23.461], [9.55, 4.198, 17.637], [0.473, 8.449, 15.854], [3.175, 8.948, 21.506], [10.175, 2.449, 23.091], [0.166, 6.665, 15.164], [1.424, 5.114, 21.99], [1.423, 6.553, 23.515], [4.919, 5.007, 19.772], [8.727, 6.024, 15.777], [3.906, 8.34, 16.358], [5.085, 2.478, 13.502], [5.317, 5.979, 18.254], [2.788, 2.923, 14.581], [1.54, 0.717, 18.12], [0.176, 1.884, 18.535], [3.623, 7.313, 12.912], [4.481, 7.61, 18.783], [6.473, 0.574, 14.44], [0.864, 4.806, 15.583], [5.353, 9.816, 14.038], [3.76, 10.244, 14.758], [6.878, 1.676, 18.06], [6.445, 5.87, 14.776], [5.497, 8.166, 14.666], [9.346, 3.263, 15.464], [2.688, 1.145, 14.991], [8.453, 4.924, 19.844], [5.509, 0.848, 11.024]]}, "run_times": ["melt and quench of 2 cells with the learned potential PET-MAD, 64 runs (164 atoms): 2,289 to 4,539 s each on 4 vCPUs (AMD EPYC, Intel Xeon).", "r²SCAN relaxation, 128 runs (164 atoms): 127 to 995 s each on 16 vCPUs (AMD EPYC, Intel Xeon).", "HSE06 single point, 4 runs (164 atoms): 463 to 758 s each on 16 vCPUs (AMD EPYC)."]}